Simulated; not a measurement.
{"formula": "CsLiTiCl6", "space_group": "P312", "property": "refractive index and optical absorption", "method": {"name": "r²SCAN+rVV10 by independent particles, moved to HSE06's gap, without excitons, local fields, phonons or spin–orbit coupling", "program": "dft", "known_error": "In our tests on 54 crystals with direct gaps over 1.2 eV, it missed the refractive index measured below the gap by 3% on average, while Abbe numbers were about a quarter too high, and absorption near the edge was often only half the measured."}, "notes": ["The onsets share the error of HSE06's gap. We have no test on such crystals, and in our tests on other compounds of early transition metals HSE06 was usually wider than the measured gap, mostly an edge of absorption, by 0.4 to 1.0 eV.", "The remaining notes are on the crystal's structure and ground state.", "The gap of a halide in r²SCAN+rVV10 is typically 25 to 35% too narrow, by our tests."], "structure": {"cell": {"a": 6.338, "c": 7.719}, "sites": [["Cs", "1a", 0, 0, 0], ["Li", "1d", "1/3", "2/3", 0.5], ["Ti", "1f", "2/3", "1/3", 0.5], ["Cl", "6l", 0.3773, 0.0202, 0.6766]], "relaxed_in": "r²SCAN+rVV10", "starting_structure": "a calculated one from the Alexandria database"}, "values": {"refractive_index_at_long_wavelengths": 1.79, "electronic_permittivity": 3.19, "refractive_index_at_589_nm": 1.86, "refractive_index_at_589_nm_by_polarisation": {"across c": 1.86, "along c": 1.85}, "birefringence_at_long_wavelengths": 0.005, "birefringence_at_589_nm": 0.013, "abbe_number": 14, "onset_of_direct_absorption_at_1_per_μm_eV": 3.69, "onset_above_band_gap_eV": 0.02, "onset_of_direct_absorption_at_10_per_μm_eV": 3.77, "direct_absorption_at_589_nm_per_μm": 0, "efficiency_of_an_ideal_solar_cell_0.5_μm_thick_by_direct_absorption_percent": 0.6}, "ground_state": {"method": "r²SCAN+rVV10", "program": "dft", "energy_above_hull_meV_per_atom": 56, "magnetic_order": "none"}, "notes_on_the_results": {"notes": ["Every transition is moved up by 1.05 eV, which makes the least direct gap 3.69 eV, as in HSE06. The band gap in HSE06 is 3.67 eV, and without phonons nothing is absorbed between the two.", "The transition across r²SCAN+rVV10's least direct gap, at M, is weak: its Kane energy 2|p|²/m is 0.06 eV, as a mean over polarisations (0.08 across c and 0.01 along c). The first transition at that point whose mean Kane energy is 1 eV or more lies 2.48 eV higher. But absorption is strong just above that gap, so the transition across the least direct gap doesn't describe the edge.", "The polarisations' onsets lie close together: their spread, from where one reaches 1 per μm to where all do, is 0.07 eV.", "Up to 11 eV, the mean ε₂, smoothed by 0.1 eV, has peaks of 4.9 at 4.4 eV, 3.5 at 6.1 eV and 3.2 at 7.4 eV."]}, "run_times": {"this_property": ["HSE06 single point with band energies (9 atoms, 48 k-points, bands at 4 k-points): 30 s on 16 vCPUs (Intel Xeon).", "r²SCAN+rVV10 single point with independent-particle optics (9 atoms, 81 k-points, 86 bands, k·p interpolation between the k-points): 50 s on 4 vCPUs (Intel Xeon).", "r²SCAN+rVV10 single point with independent-particle optics (9 atoms, 81 k-points, 1 k-point for the optics, 26 empty bands): 30 s on 4 vCPUs (Intel Xeon).", "Together these used 13 vCPU-minutes."]}}